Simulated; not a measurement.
{"formula": "EuCuSeF", "space_group": "P4/nmm", "property": "magnetic ordering temperature, exchange couplings and magnons", "method": {"name": "r²SCAN+U (U = 5.4 eV on Eu) linear response, with a classical Monte Carlo", "program": "The DFT code and UppASD 6.0.2", "known_error": "It gave 0.5 to 2.9 times the measured one, and came within a quarter for none."}, "notes": ["These values belong to the calculated collinear order, which may well not be the real one, and another order would have others.", "The spins are turned slightly, with all the electrons free to relax, and the energy is mapped on E = −Σ J e·e over pairs of unit vectors, so a positive J favours parallel spins.", "The model leaves out anisotropy, which can hold a collinear order against a small gain.", "The Curie–Weiss temperature is much rougher than an ordering temperature, and can have the wrong sign where couplings compete.", "A coupling's neighbours are the number of such pairs that an atom of its first site has, on average.", "With the same couplings, quantum spins S would have mean-field and Curie–Weiss temperatures (S + 1)/S times as large as these classical ones.", "The model leaves out the spins' dipolar energy, which matters where they order at a few kelvin.", "With a U the couplings and magnons may still be too strong. Classical spins order too low, which can hide that in the temperature.", "The remaining notes are on the crystal's structure and ground state.", "r²SCAN can make the volume of a compound of divalent Eu 5% too small.", "r²SCAN puts europium's filled 4f states too high, so the real gap may be much wider than r²SCAN's.", "r²SCAN can choose the wrong magnetic order, or give one to a crystal that really has none."], "caution": "Some of these results are doubtful; see the notes after them.", "values": {"curie_temperature_K": null, "mean_field_temperature_K": null, "curie_weiss_temperature_K": 0.75, "model_keeps_the_order": false, "magnon_bandwidth_meV": null, "mean_spins_with_what_they_induce_μB": {"Eu": 7.0}, "chief_couplings": [{"pair": "Eu–Eu", "distance_Å": 4.02, "neighbours": 4, "J_meV": -0.02}, {"pair": "Eu–Eu", "distance_Å": 4.07, "neighbours": 4, "J_meV": -0.02}, {"pair": "Eu–Eu", "distance_Å": 5.68, "neighbours": 4, "J_meV": 0.04}, {"pair": "Eu–Eu", "distance_Å": 6.52, "neighbours": 4, "J_meV": 0.02}, {"pair": "Eu–Eu", "distance_Å": 8.64, "neighbours": 8, "J_meV": 0.02}, {"pair": "Eu–Eu", "distance_Å": 10.34, "neighbours": 4, "J_meV": -0.03}]}, "structure": {"origin_choice": 2, "cell": {"a": 4.016, "c": 8.786}, "sites": [["Eu", "2c", 0.25, 0.25, 0.3337], ["Cu", "2a", 0.75, 0.25, 0], ["Se", "2c", 0.25, 0.25, 0.8285], ["F", "2b", 0.75, 0.25, 0.5]], "relaxed_in": "r²SCAN", "starting_structure": "a calculated one from the Materials Project"}, "ground_state": {"method": "r²SCAN", "program": "dft", "energy_above_hull_meV_per_atom": 42, "magnetic_order": "ferromagnetic", "kind_of_order_is_decided_in_this_method": false}, "notes_on_the_results": {"notes": ["Europium's couplings are weak, so they can be sensitive to the PAW data, to the U, and to the orbitals on which that acts, which here are orthogonalised pseudo-atomic ones.", "In this calculation it is an insulator.", "All of one atom's couplings add up to: Eu +0.19 meV. The model fades them out between 7 and 14 Å, and each sum is of the faded ones, though the chief couplings are given whole.", "Cooled in UppASD, the model ends in another collinear order, 0.06 meV per spin below this order. That gain is 38.4% of the cooled state's energy. In that state the Eu–Eu pairs at 4.07 Å that are parallel in this order have a mean cosine of −1.00, and the Eu–Eu pairs at 6.99 Å that are parallel in this order have a mean cosine of −1.00.", "In a classical Monte Carlo (UppASD) the cooled state orders at 0.89 K, against 1.2 K in mean field. Since that state isn't the collinear order that was calculated, neither of its temperatures is given as a value. Couplings from small turns may not hold so far from the calculated order, so they suggest only that turning some spins would lower it.", "The response is on a k-mesh of 128 points, with a smearing of 0.05 eV.", "The remaining notes are on the crystal's structure and ground state.", "Going by its formulas, the lowest mixture of competing phases holds more trivalent Eu than the crystal does. r²SCAN binds that ion too weakly, and so puts the crystal too low against that mixture.", "The magnetic order is undecided, since the lowest states are too close to rank with confidence.", "The gap depends on the order: in r²SCAN and on the same k-points, another state, with opposed spins and no net moment, has a gap that is 0.15 eV wider."]}, "run_times": {"this_property": ["r²SCAN+U single point (8 atoms, 100 k-points, spin-polarised, light settings): 11 s on 4 vCPUs (AMD EPYC).", "r²SCAN+U single point with exchange couplings (8 atoms, 128 k-points, spin-polarised): 9.4 min on 4 vCPUs (Intel Xeon).", "UppASD, classical Heisenberg Monte Carlo temperature scan with the model's ground state (2 spins and 154 couplings per cell, supercells of some thousands of spins): 2.2 min on 2 vCPUs (AMD EPYC).", "Together these used 43 vCPU-minutes."]}}